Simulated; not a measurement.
{"formula": "ScMg4Zn5", "space_group": "P4/mmm", "property": "magnetic moments under pressure", "method": {"name": "r²SCAN, from cells of slightly less and more volume with the shape and atoms relaxed, at 0 K", "program": "dft", "known_error": "In our tests of r²SCAN on three strongly magnetic metals, the net moment's fall with pressure was within 12% of the measured one in two of them, but three times too small in YFe₂, and in 29 crystals whose d ln m/d ln V was 1 or more, another meta-GGA found no magnetic order in half, and typically differed by a factor of two in the rest."}, "caution": "The crystal's structure or ground state is in some doubt; see the notes after the results.", "values": {"log_moment_slope_with_log_volume": null, "hydrostatic_bulk_modulus_GPa": 61.0}, "structure": {"cell": {"a": 3.235, "c": 16.75}, "sites": [["Sc", "1a", 0, 0, 0], ["Mg", "2g", 0, 0, 0.2024], ["Mg", "2g", 0, 0, 0.4009], ["Zn", "1d", 0.5, 0.5, 0.5], ["Zn", "2h", 0.5, 0.5, 0.1044], ["Zn", "2h", 0.5, 0.5, 0.3016]], "relaxed_in": "r²SCAN", "starting_structure": "a calculated one from the Alexandria database"}, "ground_state": {"method": "r²SCAN", "program": "dft", "energy_above_hull_meV_per_atom": 61, "magnetic_order": "ferromagnetic", "kind_of_order_is_decided_in_this_method": false}, "notes_on_the_results": {"notes": ["With 2% less and more volume (steps of 0.02 in ln V), and the shape and atoms relaxed, in the same magnetic order, the pressure changes by +1.27 and −1.17 GPa, which is a bulk modulus of 61.0 GPa. Each 1% of volume changes a by 0.33% and c by 0.33%.", "The moments are too weak for a slope, at 0.044 μB per atom. From the squeezed cell to the stretched one, the integral of the spin density's size is 0.042, 0.044 and 0.045 μB per atom.", "The remaining notes are on the crystal's structure and ground state.", "The magnetic order is undecided, since the lowest states are too close to rank with confidence. DFT often gives a metal weak moments that the real one lacks, so this one's may not be real."]}, "run_times": {"this_property": ["r²SCAN relaxation in a fixed cell, 7 runs (10 atoms, 484 k-points, spin-polarised): from 19 s to 32 s (both of those: 1 step) on 16 vCPUs (Intel Xeon), summing to 2.9 min."]}}